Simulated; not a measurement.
{"formula": "FeRh5Al4", "space_group": "P4/mmm", "property": "electric field gradients and quadrupole couplings", "method": {"name": "r²SCAN", "program": "dft", "known_error": "In our tests on 74 crystals, none a known magnet or with a U, 83 quadrupole couplings lay typically 10% from the measured ones, but small ones can be far off, and in four salts with nearly degenerate d orbitals Fe's Mössbauer splittings were mostly 1.6 to 3 times too large."}, "notes": ["The gradients are for atoms at rest. Vzz is the tensor's principal value of largest size. A coupling is the size of eQVzz/h, for the isotope's tabulated quadrupole moment Q (Stone, IAEA, INDC(NDS)-0833, 2021). A site's number counts its element's sites in the structure's order.", "The gradients are those of the magnetic state, whose order, uneven filling of the orbitals or slight distortion can give a site a gradient or an asymmetry that the structure's symmetry forbids. Where it makes a site's atoms differ, the largest is given. An NQR line leaves out the hyperfine field of that order, which would split it.", "The remaining notes are on the crystal's structure and ground state.", "r²SCAN puts the magnetic metals Cr, Fe and Co too low in energy beside many of their compounds, so one that has been made can seem unstable, most of all where that element is among its competing phases.", "r²SCAN can give a metal moments that are too large, or that the real one lacks, and can choose the wrong order."], "caution": "Some of these results are doubtful; see the notes after them.", "structure": {"cell": {"a": 2.976, "c": 14.947}, "sites": [["Fe", "1a", 0, 0, 0], ["Rh", "1d", 0.5, 0.5, 0.5], ["Rh", "2h", 0.5, 0.5, 0.102], ["Rh", "2h", 0.5, 0.5, 0.3013], ["Al", "2g", 0, 0, 0.1997], ["Al", "2g", 0, 0, 0.4]], "relaxed_in": "r²SCAN", "starting_structure": "a calculated one from the Alexandria database"}, "values": {"sites": {"Fe": {"Vzz_1e21_V_per_m2": 0.25, "asymmetry": 0.0}, "Rh1": {"Vzz_1e21_V_per_m2": -0.72, "asymmetry": 0.0}, "Rh2": {"Vzz_1e21_V_per_m2": -0.62, "asymmetry": 0.0}, "Rh3": {"Vzz_1e21_V_per_m2": -0.6, "asymmetry": 0.0}, "Al1": {"Vzz_1e21_V_per_m2": -0.19, "asymmetry": 0.0, "Vzz_axis": "along c", "isotope": "27Al", "quadrupole_coupling_size_MHz": 0.669, "highest_NQR_line_MHz": 0.201}, "Al2": {"Vzz_1e21_V_per_m2": 0.01}}}, "ground_state": {"method": "r²SCAN", "program": "dft", "energy_above_hull_meV_per_atom": 10, "magnetic_order": "ferromagnetic"}, "notes_on_the_results": {"notes": ["By Löwdin's projections, Al1's p orbital along the axis of Vzz holds 0.79 electrons, and the two across it 0.73 each on average; Al2's p orbital along the axis of Vzz holds 0.72 electrons, and the two across it 0.72 each on average. These counts move charge from anions to cations, so they compare only between sites with like neighbours, and to about 0.03 electron. In our tests an imbalance of under 0.2 electron followed the gradient poorly.", "At Fe, Rh1, Rh2 and Rh3, a coarser mesh of k-points may change the gradient by up to a quarter, or by 0.04 × 10²¹ V/m² where it is small.", "At Al2 the asymmetry comes out as 0.00, with Vzz along c, and 27Al's coupling and highest NQR line as 0.052 and 0.016 MHz. Only Vzz is given as a value, and it shows only that the gradient is near zero, since in a metal so small a one may be mostly the k-mesh's noise."]}, "run_times": {"this_property": ["r²SCAN single point with electric field gradients, 2 runs (10 atoms, spin-polarised): 31 s (1,350 k-points) and 67 s (3,136 k-points) on 16 vCPUs (AMD EPYC).", "r²SCAN single point (10 atoms, 676 k-points, spin-polarised): 56 s on 4 vCPUs (AMD EPYC).", "Together these used 30 vCPU-minutes."]}}